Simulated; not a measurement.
{"formula": "YMnGa", "space_group": "Pnma", "property": "electric field gradients and quadrupole couplings", "method": {"name": "r²SCAN", "program": "dft", "known_error": "In our tests on 74 crystals, none a known magnet or with a U, 83 quadrupole couplings lay typically 10% from the measured ones, but small ones can be far off, and in four salts with nearly degenerate d orbitals Fe's Mössbauer splittings were mostly 1.6 to 3 times too large."}, "notes": ["The gradients are for atoms at rest. Vzz is the tensor's principal value of largest size. A coupling is the size of eQVzz/h, for the isotope's tabulated quadrupole moment Q (Stone, IAEA, INDC(NDS)-0833, 2021).", "The gradients are those of the magnetic state, whose order, uneven filling of the orbitals or slight distortion can give a site a gradient or an asymmetry that the structure's symmetry forbids. Where it makes a site's atoms differ, the largest is given. An NQR line leaves out the hyperfine field of that order, which would split it.", "The remaining notes are on the crystal's structure and ground state.", "A non-collinear magnetic order, of which none was calculated, may be lower.", "r²SCAN can give a metal moments that are too large, or that the real one lacks, and can choose the wrong order.", "r²SCAN's large moments on Mn made several metals' volumes over 5% too large in our tests."], "caution": "Some of these results are doubtful; see the notes after them.", "structure": {"cell": {"a": 7.133, "b": 4.392, "c": 7.859}, "sites": [["Y", "4c", 0.0069, 0.25, 0.1971], ["Mn", "4c", 0.1616, 0.25, 0.5697], ["Ga", "4c", 0.2818, 0.25, 0.8989]], "relaxed_in": "r²SCAN", "starting_structure": "a guess, made by putting other elements into another crystal's structure, and relaxing or resizing it with learned potentials"}, "values": {"sites": {"Y": {"Vzz_1e21_V_per_m2": -2.64, "asymmetry": 0.96}, "Mn": {"Vzz_1e21_V_per_m2": 1.58, "asymmetry": 0.29, "isotope": "55Mn", "quadrupole_coupling_size_MHz": 12.6, "highest_NQR_line_MHz": 3.72}, "Ga": {"Vzz_1e21_V_per_m2": -2.7, "asymmetry": 0.79, "Vzz_axis": "along b", "isotope": "69Ga", "quadrupole_coupling_size_MHz": 11.2, "highest_NQR_line_MHz": 6.14}}}, "ground_state": {"method": "r²SCAN", "program": "dft", "energy_above_hull_meV_per_atom": 8, "magnetic_order": "antiferromagnetic"}, "notes_on_the_results": {"notes": ["By Löwdin's projections, Ga's p orbital along the axis of Vzz holds 1.04 electrons, and the two across it 1.01 each on average. These counts move charge from anions to cations, so they compare only between sites with like neighbours, and to about 0.03 electron. In our tests an imbalance of under 0.2 electron followed the gradient poorly.", "At Y and Mn, a coarser mesh of k-points may change the gradient by up to a quarter, or by 0.04 × 10²¹ V/m² where it is small.", "Where the asymmetry is near 1, Vzz's sign and axis say little.", "The remaining notes are on the crystal's structure and ground state.", "The crystal lies 8 meV per atom above another structure of this formula, one from our own calculations in space group P-62m."]}, "run_times": {"this_property": ["r²SCAN single point with electric field gradients, 2 runs (12 atoms, spin-polarised): 2.0 min (770 k-points) and 2.1 min (360 k-points) on 16 vCPUs (Intel Xeon).", "r²SCAN single point (12 atoms, 360 k-points, spin-polarised): 1.8 min on 16 vCPUs (Intel Xeon).", "Together these used 94 vCPU-minutes."]}}